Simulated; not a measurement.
{"formula": "CaPuI6", "space_group": "R-3", "property": "magnetic ground state among collinear orders", "method": {"name": "r²SCAN+rVV10", "program": "dft", "known_error": "On compounds of Ce, Yb and the actinides in our tests, it told rightly whether a magnet has a net moment or is an antiferromagnet in 29 of 41, and gave moments to 30 of 43 that have no magnetic order."}, "notes": ["The moments are spins alone, and a site's is that within a sphere whose radius is about 0.4 of its atom's shortest bond.", "The values with spin–orbit coupling rest on a further run, with no atom moved and the spins started along c. All the others leave it out. A small change in an actinide's spin doesn't show that the coupling matters little.", "A partly filled 5f shell has several states in r²SCAN, and a calculation can end in one that is up to 0.1 eV per atom above the lowest, with another gap and another ranking of the magnetic orders.", "The moments on plutonium are the spins alone, without the orbital moment, which opposes the spin and is usually as large or larger. The real moments on plutonium, and their order, may be quite different, or they may vanish.", "r²SCAN puts the filled 5f levels of plutonium too high and the empty ones too low, so the real gap may be much wider than r²SCAN's, as it was by 1.5 to 2 eV in our tests of three dioxides."], "caution": "Some of these results are doubtful; see the notes after them.", "structure": {"cell": {"a": 7.422, "c": 20.954}, "sites": [["Ca", "3a", 0, 0, 0], ["Pu", "3b", 0, 0, 0.5], ["I", "18f", -0.0035, 0.3462, 0.0837]], "relaxed_in": "r²SCAN+rVV10", "starting_structure": "a guess, made by putting other elements into a known structure and scaling its cell"}, "values": {"magnetic_order": "ferromagnetic", "kind_of_order_is_decided_in_this_method": false, "net_moment_μB_per_formula_unit": 4.0, "magnetisation_T": 0.14, "site_moments_μB": {"Pu": 4.36, "I": -0.07}, "with_spin_orbit": {"sizes_of_spin_moments_μB": {"Pu": 4.14}, "net_spin_moment_μB_per_formula_unit": 3.94}, "without_it_on_the_same_k_points": {"sizes_of_spin_moments_μB": {"Pu": 4.36}, "net_spin_moment_μB_per_formula_unit": 4.0}, "list_of_orders": [{"order": "spins opposed in 2/3 of the Pu–Pu pairs at 7.42 Å and 1/3 at 8.19 Å", "energy_meV_per_magnetic_atom": -0.3}, {"order": "parallel spins", "energy_meV_per_magnetic_atom": 0}, {"order": "spins opposed in 2/3 of the Pu–Pu pairs at 7.42 Å and 2/3 at 8.19 Å", "energy_meV_per_magnetic_atom": 0.7}, {"order": "spins opposed in none of the Pu–Pu pairs at 7.42 Å and all at 8.19 Å", "energy_meV_per_magnetic_atom": 2.5}]}, "ground_state": {"method": "r²SCAN+rVV10", "program": "dft", "energy_above_hull_meV_per_atom": 58}, "notes_on_the_results": {"notes": ["By their coarse meshes of k-points, the list's energies can be several meV off.", "The magnetic order is undecided, since the lowest states are too close to rank with confidence. One of them has opposed spins and no net moment, and the values are for another.", "No state is clearly lower than this one, of those found from four collinear starts. The list's distances and energies, per Pu, are from rougher runs with fewer k-points, on the structure relaxed from parallel spins. With the full k-points, and relaxed only where that promised a gain, the best other state lies 0.2 meV per Pu lower. That is so slight that parallel spins are shown by convention. The gap depends on the order: in r²SCAN+rVV10 and on the same k-points, another state, with opposed spins and no net moment, has a gap that is 0.09 eV wider."]}}